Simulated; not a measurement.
{"formula": "Fe3NiIr2", "space_group": "Cmmm", "property": "relaxed structure and formation energy", "method": {"name": "r²SCAN", "program": "dft", "known_error": "On magnetic metals in our tests, it missed measured formation enthalpies by 0.08 eV per atom and volumes by 2% on average. Its competing phases and elements may have used any of our builds. Put on one zero, their energies agreed within 0.13 meV per atom in nine of ten, but about one magnetic run in fifty ended in another state."}, "notes": ["A learned potential took the relaxation's first steps, and DFT finished it. No distortion of lower symmetry was looked for, except any that an order of spins or orbitals brings, so the crystal may be unstable against one.", "The values with spin–orbit coupling rest on a further run, with no atom moved and the spins started along c. All the others leave it out.", "The hull is built from a list of measured and predicted phases of these elements, in the same method. Most of those were relaxed by a learned potential and then loosely by DFT, which in a few left the potential's cell as it was.", "In our tests the cohesive energies of 22 transition metals missed by 0.4 eV per atom on average, and a compound carries its elements' errors in proportion.", "The states at the Fermi level are averaged over about 0.1 eV.", "A label such as Fe1 counts that element's sites, in the structure's order.", "The formation energy is relative to ferromagnetic bcc Fe, ferromagnetic fcc Ni and fcc Ir.", "Our list of phases has no other structure of this formula, so none was compared.", "r²SCAN puts the magnetic metals Cr, Fe and Co too low in energy beside many of their compounds, so one that has been made can seem unstable, most of all where that element is among its competing phases. In our tests, the formation energies of CoSb, Co₂P, Zr₂Co, HfCo₂, FeGe, FeSi and Cr₃Si lay about 0.1 to 0.2 eV per atom above measured ones, but those of Pt's alloys with Cr or Fe (CrPt₃, FePt, FePt₃ and Fe₃Pt) lay about as far below.", "r²SCAN can give a metal moments that are too large, or that the real one lacks, and can choose the wrong order."], "structure": {"cell": {"a": 3.84, "b": 11.447, "c": 3.457}, "sites": [["Fe", "2a", 0, 0, 0], ["Fe", "4i", 0, 0.3363, 0], ["Ni", "2c", 0.5, 0, 0.5], ["Ir", "4j", 0, 0.1633, 0.5]], "relaxed_in": "r²SCAN", "before_relaxation": {"source": "a calculated one from the Alexandria database", "space_group": "Cmmm", "cell": {"a": 3.72, "b": 11.065, "c": 3.662}, "sites": [["Fe", "2a", 0, 0, 0], ["Fe", "4i", 0, 0.3375, 0], ["Ni", "2c", 0.5, 0, 0.5], ["Ir", "4j", 0, 0.1628, 0.5]]}}, "values": {"formation_energy_eV_per_atom": -0.129, "energy_above_hull_meV_per_atom": 48, "cohesive_energy_eV_per_atom": 5.61, "band_gap_eV": 0.0, "states_at_fermi_level_per_eV_per_atom": 0.5, "unenhanced_sommerfeld_coefficient_mJ_per_K2_per_mol_of_atoms": 1.19, "density_g_per_cm3": 13.35, "volume_Å3_per_atom": 12.66, "magnetic_order": "antiferromagnetic", "kind_of_order_is_decided_in_this_method": true, "net_moment_μB_per_formula_unit": 0.0, "formation_energy_with_spin_orbit_eV_per_atom": -0.125, "band_gap_with_spin_orbit_eV": 0.0, "states_at_fermi_level_with_spin_orbit_per_eV_per_atom": 0.53, "dimensions_of_bonding": 3, "is_polar": false, "nearest_neighbours_Å": {"Fe–Ir": 2.55, "Fe–Ni": 2.55}, "neighbours": {"Fe1": "4 Ir at 2.55 Å, 4 Ni at 2.58 Å and 4 Fe at 2.68 Å [cuboctahedron]", "Fe2": "2 Ni at 2.55 Å, 6 Ir (4 at 2.58 and 2 at 2.63 Å) and 4 Fe (2 at 2.68 and 2 at 2.75 Å) [cuboctahedron]", "Ni": "8 Fe (4 at 2.55 and 4 at 2.58 Å) and 4 Ir at 2.68 Å [cuboctahedron]", "Ir": "8 Fe (2 at 2.55, 4 at 2.58 and 2 at 2.63 Å), 2 Ni at 2.68 Å and 2 Ir at 2.76 Å [cuboctahedron]"}, "shortest_distances_of_other_pairs_Å": {"Ni–Ni": 3.46}, "lowest_mixture_of_other_formulas": [{"formula": "FeIr", "space_group": "Pm-3m", "share_of_atoms": 0.556, "formation_energy_eV_per_atom": -0.2, "structure_is_by_analogy": true}, {"formula": "Fe3Ir", "space_group": "P4/mmm", "share_of_atoms": 0.222, "formation_energy_eV_per_atom": -0.164, "structure_is_by_analogy": true}, {"formula": "FeNi3", "space_group": "Pm-3m", "share_of_atoms": 0.222, "formation_energy_eV_per_atom": -0.13, "structure_is_from": "the Materials Project"}], "energy_above_that_mixture_meV_per_atom": 48}, "run_times": {"relaxation_and_ground_state": ["The learned potential PET-OMat, first guess at the structure, which DFT may not use (6 atoms): 6 s on 4 vCPUs (AMD EPYC).", "r²SCAN single point, 24 runs: from 6 s (6 atoms, 384 k-points, light settings) to 27 s (12 atoms, 192 k-points, spin-polarised, light settings) on 4 vCPUs (AMD EPYC), summing to 5.9 min.", "r²SCAN single point, 7 runs (12 atoms, spin-polarised): from 9 s (192 k-points, light settings) to 25 s (576 k-points) on 16 vCPUs (AMD EPYC), summing to 97 s.", "r²SCAN relaxation, 12 runs (spin-polarised): from 10 s (12 atoms, 240 k-points, 5 steps) to 44 s (12 atoms, 576 k-points, 6 steps) on 16 vCPUs (AMD EPYC), summing to 4.2 min.", "r²SCAN single point with band energies (12 atoms, 540 k-points, bands at 249 k-points, spin-polarised): 35 s on 16 vCPUs (AMD EPYC).", "r²SCAN single point with density of states (12 atoms, 135 k-points, 1,080-point k-mesh for the density of states, spin-polarised): 19 s on 16 vCPUs (AMD EPYC).", "r²SCAN+SOC single point with density of states (12 atoms, 135 k-points, 1,080-point k-mesh for the density of states): 50 s on 16 vCPUs (AMD EPYC).", "Together these used 2.4 vCPU-hours."]}}